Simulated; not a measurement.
{"formula": "Mg8Mn", "space_group": "I4/mmm", "property": "relaxed structure and formation energy", "method": {"name": "r²SCAN", "program": "dft", "known_error": "On magnetic metals in our tests, it missed measured formation enthalpies by 0.08 eV per atom and volumes by 2% on average. Its competing phases and elements may have used any of our builds. Put on one zero, their energies agreed within 0.13 meV per atom in nine of ten, but about one magnetic run in fifty ended in another state."}, "notes": ["A learned potential took the relaxation's first steps, and DFT finished it. No distortion of lower symmetry was looked for, except any that an order of spins or orbitals brings, so the crystal may be unstable against one.", "The hull is built from a list of measured and predicted phases of these elements, in the same method. Most of those were relaxed by a learned potential and then loosely by DFT, which in a few left the potential's cell as it was.", "In our tests the cohesive energies of 22 transition metals missed by 0.4 eV per atom on average, and a compound carries its elements' errors in proportion.", "The states at the Fermi level are averaged over about 0.1 eV.", "A label such as Mg1 counts that element's sites, in the structure's order.", "The formation energy is relative to hcp Mg and antiferromagnetic δ-Mn (lower in r²SCAN than its usual form).", "Our list of phases has no other structure of this formula, so none was compared.", "r²SCAN can give a metal moments that are too large, or that the real one lacks, and can choose the wrong order."], "values": {"formation_energy_eV_per_atom": 0.051, "energy_above_hull_meV_per_atom": 53, "cohesive_energy_eV_per_atom": 1.83, "band_gap_eV": 0.0, "states_at_fermi_level_per_eV_per_atom": 0.47, "unenhanced_sommerfeld_coefficient_mJ_per_K2_per_mol_of_atoms": 1.11, "density_g_per_cm3": 2.13, "volume_Å3_per_atom": 21.64, "magnetic_order": "ferromagnetic", "kind_of_order_is_decided_in_this_method": true, "net_moment_μB_per_formula_unit": 4.1, "dimensions_of_bonding": 3, "is_polar": false, "nearest_neighbours_Å": {"Mg–Mg": 3.03, "Mg–Mn": 3.07}, "neighbours": {"Mg1": "10 Mg at 3.03 to 3.22 Å and 2 Mn at 3.10 Å [cuboctahedron]", "Mg2": "1 Mn at 3.07 Å and 11 Mg at 3.11 to 3.20 Å [cuboctahedron]", "Mn": "12 Mg (4 at 3.07 and 8 at 3.10 Å) [cuboctahedron]"}, "lowest_mixture_of_other_formulas": [{"formula": "Mg", "share_of_atoms": 0.778}, {"formula": "MgMn", "space_group": "Fd-3m", "share_of_atoms": 0.222, "formation_energy_eV_per_atom": -0.008, "structure_is_by_analogy": true}], "energy_above_that_mixture_meV_per_atom": 53}, "structure": {"cell": {"a": 9.333, "c": 4.473}, "sites": [["Mg", "8h", 0.3378, 0.3378, 0], ["Mg", "8i", 0.3284, 0, 0], ["Mn", "2a", 0, 0, 0]], "relaxed_in": "r²SCAN", "before_relaxation": {"source": "a calculated one from the Alexandria database", "space_group": "I4/mmm", "cell": {"a": 9.479, "c": 4.332}, "sites": [["Mg", "8h", 0.3397, 0.3397, 0], ["Mg", "8i", 0.3276, 0, 0], ["Mn", "2a", 0, 0, 0]]}}, "run_times": {"relaxation_and_ground_state": ["The learned potential PET-OMat, first guess at the structure, which DFT may not use (9 atoms): 13 s on 4 vCPUs (AMD EPYC).", "r²SCAN single point, 4 runs (spin-polarised): from 6 s (9 atoms, 45 k-points) to 18 s (18 atoms, 80 k-points, light settings) on 4 vCPUs, summing to 52 s.", "r²SCAN single point, 7 runs (spin-polarised): from 9 s (18 atoms, 96 k-points, light settings) to 69 s (36 atoms, 160 k-points) on 16 vCPUs, summing to 2.9 min.", "r²SCAN relaxation, 5 runs (spin-polarised): from 12 s (9 atoms, 192 k-points, 6 steps) to 2.2 min (36 atoms, 160 k-points, 10 steps) on 16 vCPUs (AMD EPYC), summing to 4.2 min.", "r²SCAN single point with band energies (9 atoms, 640 k-points, bands at 129 k-points, spin-polarised): 19 s on 16 vCPUs (AMD EPYC).", "Together these used 2.1 vCPU-hours."]}}